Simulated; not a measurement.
{"formula": "C16H15N", "space_group": "P2_1", "property": "band gap", "method": {"name": "HSE06, without phonons or spin–orbit coupling, but for the values that name the coupling", "program": "dft", "known_error": ""}, "notes": ["Coordinates of k are in the reciprocal axes of the conventional cell."], "values": {"band_gap_eV": 3.38, "gap_type": "direct", "valence_top_at": "Γ", "conduction_bottom_at": "Γ", "least_direct_gap_eV": 3.38, "band_gap_with_spin_orbit_eV": 3.38}, "structure": {"cell": {"a": 6.469, "b": 7.337, "c": 12.339, "beta": 98.42}, "sites": [["C", "2a", -0.0049, 0, 0.3012], ["C", "2a", 0.0581, 0.5577, 0.5994], ["C", "2a", 0.084, 0.0289, 0.495], ["C", "2a", 0.0927, 0.0339, 0.8376], ["C", "2a", 0.1038, 0.0656, 0.9491], ["C", "2a", 0.1517, 0.5339, 0.8027], ["C", "2a", 0.1886, 0.9117, 0.2988], ["C", "2a", 0.2523, 0.0234, 0.6675], ["C", "2a", 0.27, 0.0525, 0.7852], ["C", "2a", 0.2803, 0.9432, 0.4938], ["C", "2a", 0.2918, 0.1184, 0.0109], ["C", "2a", 0.3304, 0.8814, 0.3931], ["C", "2a", 0.386, 0.9418, 0.6042], ["C", "2a", 0.4071, 0.3576, 0.3583], ["C", "2a", 0.459, 0.1031, 0.8486], ["C", "2a", 0.4691, 0.1369, 0.96], ["H", "2a", 0.0351, 0.6621, 0.3758], ["H", "2a", -0.0349, 0.0482, 0.9878], ["H", "2a", 0.0536, 0.4909, 0.2098], ["H", "2a", 0.1037, 0.6548, 0.8447], ["H", "2a", 0.1563, 0.4188, 0.859], ["H", "2a", 0.2065, 0.6245, 0.5959], ["H", "2a", 0.2267, 0.868, 0.22], ["H", "2a", 0.3103, 0.5588, 0.7856], ["H", "2a", 0.2782, 0.447, 0.3721], ["H", "2a", 0.3001, 0.1449, 0.0979], ["H", "2a", 0.3875, 0.3244, 0.2711], ["H", "2a", 0.385, 0.6812, -0.0072], ["H", "2a", 0.3877, 0.2321, 0.403], ["H", "2a", 0.4035, 0.6213, 0.1909], ["H", "2a", 0.4781, 0.8134, 0.3885], ["N", "2a", 0.0692, 0.0723, 0.6011]], "relaxed_in": "r²SCAN+rVV10", "starting_structure": "a measured one from the Crystallography Open Database"}, "ground_state": {"method": "r²SCAN+rVV10", "program": "dft", "energy_above_hull_meV_per_atom": 127, "band_gap_eV": 2.72, "magnetic_order": "none"}, "notes_on_the_results": {"notes": ["The valence bands are as high at the zone-boundary point k = (0, 0, 0.5), to within 0.01 eV.", "Spin–orbit coupling doesn't change the gap in r²SCAN on this structure, and so is taken not to change HSE06's.", "The remaining notes are on the crystal's structure and ground state.", "Its volume ends 7% smaller than in the measured structure from which it began. The calculation leaves out thermal and zero-point expansion."]}, "run_times": {"this_property": ["HSE06 single point with band energies (64 atoms, 16 k-points, bands at 4 k-points): 44 s on 32 vCPUs (Intel Xeon).", "r²SCAN single point, 2 runs (64 atoms): 12 s (16 k-points) and 51 s (75 k-points) on 16 vCPUs (Intel Xeon).", "r²SCAN single point with band energies, 2 runs (64 atoms, 16 k-points): 14 s (bands at 11 k-points) and 18 s (bands at 54 k-points) on 16 vCPUs.", "r²SCAN+SOC single point with band energies (64 atoms, 16 k-points, with a search for the band edges over many further k-points): 1.8 min on 16 vCPUs (AMD EPYC).", "Together these used 78 vCPU-minutes.", "Of these, the runs added for a study of the band edges with spin–orbit coupling (methods run: r²SCAN, r²SCAN+SOC) used 55 vCPU-minutes.", "A calculation may also rest on runs that weren't added for it."]}}